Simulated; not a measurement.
{"formula": "KLiPuSe3", "space_group": "Cmcm", "property": "refractive index and optical absorption", "method": {"name": "r²SCAN+rVV10 by independent particles, moved to HSE06's gap, without excitons, local fields, phonons or spin–orbit coupling", "program": "dft", "known_error": "We have no test on magnets, and in our tests on 54 other crystals with direct gaps over 1.2 eV, it missed the refractive index measured below the gap by 3% on average."}, "notes": ["Spin–orbit coupling, which is left out, splits a partly filled f shell, and may change the gap and this spectrum markedly.", "The onsets share the error of HSE06's gap. We have no test on such magnets, and in our tests on four magnetic dioxides of actinides HSE06 missed the measured gap by 0.3 eV on average.", "The remaining notes are on the crystal's structure and ground state.", "A partly filled 5f shell has several states in r²SCAN, and a calculation can end in one that is up to 0.1 eV per atom above the lowest, with another gap and another ranking of the magnetic orders.", "r²SCAN puts the filled 5f levels of plutonium too high and the empty ones too low, so the real gap may be much wider than r²SCAN's.", "The ground state's band edges weren't searched for again with spin–orbit coupling, so its gap with that may be too wide. The ground state's two gaps alone don't show whether spin–orbit coupling has inverted the bands.", "r²SCAN+rVV10 can choose the wrong magnetic order, or give one to a crystal that really has none."], "caution": "Some of these results are doubtful; see the notes after them.", "values": {"refractive_index_at_long_wavelengths": 2.65, "electronic_permittivity": 7.0, "refractive_index_at_589_nm": 2.39, "refractive_index_at_589_nm_by_polarisation": {"along a": 2.5, "along b": 2.55, "along c": 2.29}, "birefringence_at_long_wavelengths": 0.566, "birefringence_at_589_nm": 0.258, "abbe_number": null, "onset_of_direct_absorption_at_1_per_μm_eV": 1.59, "onset_above_band_gap_eV": 0.57, "onset_of_direct_absorption_at_10_per_μm_eV": 1.65, "direct_absorption_at_589_nm_per_μm": 20, "efficiency_of_an_ideal_solar_cell_0.5_μm_thick_by_direct_absorption_percent": 17.9}, "structure": {"cell": {"a": 4.237, "b": 13.899, "c": 10.843}, "sites": [["K", "4c", 0, 0.2574, 0.25], ["Li", "4c", 0, 0.5372, 0.25], ["Pu", "4a", 0, 0, 0], ["Se", "4c", 0, 0.9392, 0.25], ["Se", "8f", 0, 0.3716, 0.5517]], "relaxed_in": "r²SCAN+rVV10", "starting_structure": "a calculated one from the Open Quantum Materials Database"}, "ground_state": {"method": "r²SCAN+rVV10", "program": "dft", "energy_above_hull_meV_per_atom": 17, "magnetic_order": "antiferromagnetic", "kind_of_order_is_decided_in_this_method": false}, "notes_on_the_results": {"notes": ["Every transition is moved up by 0.76 eV, which makes the least direct gap 1.30 eV, as in HSE06. The band gap in HSE06 is 1.03 eV, and without phonons nothing is absorbed between the two.", "The transition across r²SCAN+rVV10's least direct gap is forbidden or nearly so: its Kane energy 2|p|²/m is under 0.01 eV. The first transition at that point whose mean Kane energy is 1 eV or more lies 2.07 eV higher.", "Some polarisation reaches 1 per μm at 1.58 eV, and at 1.74 eV all of them do, a spread of 0.16 eV. By axis, it is first reached at 1.58 eV along a, 1.74 eV along b and 1.59 eV along c.", "Up to 8 eV, the mean ε₂, smoothed by 0.1 eV, has peaks of 7.2 at 1.8 eV, 5.5 at 4.7 eV and 5.3 at 5.8 eV.", "Light of 589 nm lies above the direct gap, so the index there is the real part of a complex one, which we haven't tested and which can change fast with the wavelength. The mean index doesn't rise from 656 nm to 486, where it is 2.79 and 2.48, so it has no Abbe number.", "Sunlight (AM1.5G) offers 46.8 mA/cm² above the band gap of 1.03 eV, of which a film 500 nm thick on a mirror, with no reflection at its front, absorbs 27.0 by direct transitions. With only the radiative loss of a perfect absorber with that gap, a film's efficiency would be 17.9%. That is as uncertain as the absorption near the edge.", "The shift exceeds the gap that it corrects, so the strength of the absorption near the edge is uncertain. Where that absorption is strong, the index is uncertain too, even at long wavelengths. In a magnet one shift for all transitions is crude, and those within an ion's own shell, which colour many such crystals, are missing. With Pu, spin–orbit coupling could lower the edge by anything from almost nothing to about 1.2 eV, and no value from this spectrum is corrected for that. If p, d or f levels of Pu form a band edge, spin–orbit coupling mixes them, which can brighten a weak or forbidden transition, though not one that parity forbids, and can shrink the spread between polarisations. r²SCAN+rVV10 misplaces the f levels of Pu, so the transitions from or to them are unreliable.", "The remaining notes are on the crystal's structure and ground state.", "The ground state's moments on plutonium are the spins alone, without the orbital moments that spin–orbit coupling brings. The real moments on plutonium, and their order, may be quite different, or they may vanish.", "The magnetic order is undecided, since the lowest states are too close to rank with confidence."]}, "run_times": {"this_property": ["HSE06 single point with band energies, 2 runs (24 atoms, 12 k-points, bands at 5 k-points, spin-polarised): 16 to 26 min each on 32 vCPUs (Intel Xeon).", "PBEsol+U single point, 2 runs (24 atoms, 6 k-points, spin-polarised): 53 s to 1.9 min each on 4 vCPUs (Intel Xeon).", "PBEsol+U search for the lowest filling of the orbitals (24 atoms, 6 k-points, spin-polarised, light settings): 16 min on 4 vCPUs (Intel Xeon).", "r²SCAN+rVV10 single point with independent-particle optics, 2 runs (24 atoms, 72 k-points, spin-polarised): 2.6 min (1 k-point for the optics, 85 empty bands) and 59 min (163 empty bands, k·p interpolation between the k-points) on 16 vCPUs (Intel Xeon).", "Together these used 40 vCPU-hours."]}}